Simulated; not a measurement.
{"film": "amorphous Ga₂O₃", "defect": "one added H", "series": "Added H atoms in amorphous Ga₂O₃, from site to site", "method": "Plane-wave PAW DFT in our DFT code, at the one k-point (¼, ¼, ¼) and at the film's own fixed lattice. r²SCAN found the structures, with the middle of a smooth cutoff at 330 eV in the searches and then at 540 eV. HSE06, DD-PBE0 and HISS are single points at those structures, at 510 eV. DD-PBE0 has 1/ε∞ = 0.307 of exact exchange, by the film's calculated ε∞, and HISS is a double range-separated hybrid. An even number of electrons was relaxed without spin, and then tested for a lower magnetic state in r²SCAN, but in the hybrids only at saddles with a narrow gap. \"HSE06, relaxed\" is no single point, but has each structure converged again in HSE06. At each charge DFT relaxed starting structures about the site, and for a full shell that stayed there a learned potential proposed more. The lowest form at the site was taken, which needn't be the lowest in the cell. Where hops were searched, it then settled, step by step, into any lower minimum that it reaches with its electrons kept, either over less than 0.2 eV or, if that minimum is no hop away, by a way no higher than its lowest hop. Values are for the settled form unless they say otherwise. H was searched throughout one sphere, of radius 3.5 Å about an O, so its forms lie at different places. At +1 it's a hydroxyl. At −1 it was searched as H⁻ on metal, and separately as a hydroxyl beside two electrons that metals trap within 4.2 Å of the H, and a level takes the lower of those in each method unless it says otherwise. That second search mostly began by drawing two metals together as the O between them made way. It had no learned potential, hops or settling, so how fast its form arises is unknown, and charge 0 wasn't started from it. A hop moves an O or H by over 1.5 Å to another site, or changes what an H is bonded to. It keeps any trapped electrons at every minimum and saddle on its way, and in r²SCAN has a barrier back of at least 0.15 eV. Its barrier is r²SCAN's highest saddle over the start, with no zero-point energy or correction for images. Where it has several, those within 0.1 eV of that one were tested too, and some lower ones, as where its prefactor is large. Its rate adds the waiting time over any of them that lengthens the wait by a quarter or more in some method. An untested one may still be the slowest. A rate is along that one way, and counts no time in any minimum but the start. A hop's end may fall further. A single hop may be undone, so these aren't the activation energies of diffusion. Climbing-image nudged elastic bands (NEBs) ran towards the likeliest neighbouring minima. A saddle was sought at each hump, and any that converged was relaxed down both sides, until saddles, or NEBs with no hump, joined the two ends, or a few rounds had run. The lowest hops found are given, with each sort of end in turn. Rates are from harmonic transition-state theory with quantum modes and no thermal expansion, times Skodje and Truhlar's tunnelling factor for a parabolic barrier. A prefactor is one saddle's rate divided by exp(−barrier/kT), so it includes the zero-point energy, which the barrier leaves out. Every method's rate has r²SCAN's prefactor, in which any other mode within 15 cm⁻¹ of zero counts as 15. The modes are the whole cell's, at the lower cutoff. Structures and charges are r²SCAN's. In, Ga and Zn count as bonded to O within 2.65, 2.35 and 2.5 Å, and to H within 2.45, 2.2 and 2.25. A bond to O is broken or made if it passes that by 0.15 Å on both sides. Coordinates are in Å from the O, the vacant site, the H or the middle of two H.", "film's_making": "The film is modelled by 8 cubic, periodic and stoichiometric cells of 180 atoms, with no surface and no hydrogen of their own. A learned potential cooled each from a melt, at 10 K/ps from 1,900 to 700 K, at no pressure. r²SCAN relaxed the cells to zero pressure, though a cube keeps a shear stress of about 1 GPa, and aged them: it put a vacancy (neutral, and +2) or a proton at each O, or a hydride beside each metal atom, relaxed, undid that and relaxed again, and kept any form that was over 0.04 eV lower with no O–O or metal–metal bond. A wider search can still find lower ones. A sputtered or ALD film isn't made so, and its structure may differ.", "known_errors": "At 34 sites r²SCAN's search was repeated with twice the effort and another seed. Of their 50 lowest barriers, 37 stayed within 0.05 eV. The rest moved by a median of 24%, and three several-fold, mostly as the defect began in another form. At the full cutoff and with opposite finite differences, 12 hops' r²SCAN prefactors moved by 0.08 of a decade (root mean square; 20%), but the harmonic approximation itself wasn't tested. Converged again in cells eight times as large, in r²SCAN at the lower cutoff, 61 barriers moved by 0.10 eV (root mean square; 12% of their mean), and most where the defect rearranges the film widely. Nine more had saddles whose filled level lay over r²SCAN's conduction edge or within 0.3 eV of it, and at least four of those ionised. Even with their electrons kept at the defect, the nine fell by 25% on average (17% in HSE06 at those structures), and two by over 75%. At the same structures, 31 r²SCAN barriers differed in VASP by 0.05 eV (root mean square; 6%). Against the RPA at the same structures, 36 barriers of defects with H were on average 12% lower in r²SCAN, and 7 to 8% in HSE06 and DD-PBE0, while HISS's scattered by 12%. For 24 of bare vacancies, the root mean square difference was 5% in HSE06 and DD-PBE0, 10% in r²SCAN and 14% in HISS. ", "lab_check": "We found no measurement of single hops in a film, or of H⁻'s, so only H⁺'s long-range diffusion was tested. For H⁺ in crystalline In₂O₃, HSE06's diffusivity at 450 °C was 6 times the measured one, within our bar of 30 times, but its activation energy was 44% (0.21 eV) too high, which misses our bar of 25%. In amorphous InGaZnO₄, HSE06's diffusivity (a geometric mean of eight cells) was off from four measured ones by a factor of 12 (from the logarithms' root mean square), within the bar of 30, being about 12 times too low at 100 °C and 19 times too high at 400. Its activation energy was 54% (0.44 eV) over the slope through those four, which misses the bar of 25%, and the other methods' were 46 to 68% over. The search was widened after the first comparison, in which HSE06 had a factor of 14 and 61%. The four are from one study, by way of a later paper's figure, of films rich in H whose ratio we took to be 1:1:1, and don't lie on one line: deuterium's slope up to 200 °C is 0.89 eV, and H's from 300 °C is 1.29. In crystalline ZnO, where we set no bar as measured slopes disagree, HSE06's diffusivity at 300 °C was about 85 times two measured ones, which traps may lower. Models of films' anneals and transistors' drift that were built on like calculations have missed their tests against measurements.", "cell": {"atoms": "Ga72 O108", "side_Å": 12.87, "film's_density_g/cm³": 5.26}, "site": "cell 5, site 165, an O that was chosen at random, apart from its cell's others", "charges": [{"charge": "+1", "start": {"hydrogen_is": "a hydroxyl", "hydrogen": [{"nearest_O_Å": 0.973, "next_O_Å": 2.39, "between_those_O_Å": 2.92, "nearest_O's_metals": "Ga at 1.90 Å (5 O), Ga at 2.10 Å (6 O)", "Bader_charge_e": 0.6}]}, "search": "17 relaxations at neighbouring places, 32 NEBs and 48 saddles", "hops": [{"hop": "the proton moves to another O", "saddles_on_the_way": 1, "H_moves_Å": [1.22], "film's_change": {"furthest_move": "O by 0.37 Å"}, "saddle": {"its_unstable_mode_moves_most": "H", "hydrogen": [{"nearest_O_Å": 1.195, "next_O_Å": 1.31, "between_those_O_Å": 2.5, "nearest_O's_metals": "Ga at 1.99 Å (5 O), Ga at 2.00 Å (5 O), Ga at 2.03 Å (5 O)", "Bader_charge_e": 0.61}], "atoms_within_3.5_Å_of_the_moving_H_xyz": "H 0.00 0.00 0.00; O 0.64 -1.01 -0.03; O -0.64 1.14 0.01; Ga 1.57 -0.70 1.71; Ga -0.82 -2.18 -0.81; Ga -2.17 0.78 -0.99; O 1.13 0.43 -2.20; Ga 0.57 2.16 -1.17; O -1.54 -0.80 -1.88; O -1.59 -1.83 0.90; Ga 2.28 -0.73 -1.12; O 0.70 0.71 2.57; O 2.91 -0.02 0.51; O 1.45 2.54 0.49; Ga 0.13 2.37 1.95; O -1.02 1.82 -2.54; Ga -0.60 0.10 -3.29; O 0.88 -2.32 2.44; O -3.49 0.05 0.14", "imaginary_wavenumber_cm⁻¹": 884}, "end": {"hydrogen_is": "a hydroxyl", "hydrogen": [{"nearest_O_Å": 0.995, "next_O_Å": 1.89, "between_those_O_Å": 2.88, "nearest_O's_metals": "Ga at 2.03 Å (5 O), Ga at 2.05 Å (5 O), Ga at 2.08 Å (5 O)", "Bader_charge_e": 0.61}]}, "end_over_the_start_eV": {"r²SCAN": 0.35, "HSE06": 0.34, "DD-PBE0": 0.35, "HISS": 0.35, "HSE06, relaxed": 0.34}, "barrier_eV": {"r²SCAN": 0.51, "HSE06": 0.53, "DD-PBE0": 0.55, "HISS": 0.59, "HSE06, relaxed": 0.52}, "barrier's_range_across_methods": {"eV": 0.08, "percent_of_their_mean": 15}, "zero-point_change_eV": -0.12, "rates": {"100 °C": {"prefactor_THz": 650.0, "log10_of_the_rate_per_second": {"r²SCAN": 7.9, "HSE06": 7.7, "DD-PBE0": 7.4, "HISS": 6.8, "HSE06, relaxed": 7.8}, "range_in_decades": 1.1, "H's_rate_over_D's": 3.5}, "250 °C": {"prefactor_THz": 210.0, "log10_of_the_rate_per_second": {"r²SCAN": 9.4, "HSE06": 9.3, "DD-PBE0": 9.0, "HISS": 8.6, "HSE06, relaxed": 9.3}, "range_in_decades": 0.8, "H's_rate_over_D's": 2.6}, "400 °C": {"prefactor_THz": 120.0, "log10_of_the_rate_per_second": {"r²SCAN": 10.2, "HSE06": 10.1, "DD-PBE0": 9.9, "HISS": 9.6, "HSE06, relaxed": 10.2}, "range_in_decades": 0.6, "H's_rate_over_D's": 2.2}}}, {"hop": "the proton moves to another O", "saddles_on_the_way": 1, "H_moves_Å": [1.52], "film's_change": {"furthest_move": "O by 0.50 Å"}, "saddle": {"its_unstable_mode_moves_most": "H", "hydrogen": [{"nearest_O_Å": 1.24, "next_O_Å": 1.31, "between_those_O_Å": 2.53, "nearest_O's_metals": "Ga at 1.95 Å (5 O), Ga at 2.07 Å (5 O), Ga at 2.08 Å (5 O)", "Bader_charge_e": 0.62}], "atoms_within_3.5_Å_of_the_moving_H_xyz": "H 0.00 0.00 0.00; O -0.34 -1.17 0.22; O 0.15 1.21 -0.48; Ga -1.16 0.99 -1.80; Ga 0.54 -1.89 -1.51; O 2.11 -1.21 -0.72; O -2.53 0.30 -0.68; O -0.32 -0.58 -2.57; Ga -2.27 -1.41 0.13; O 1.79 0.91 1.92; Ga 2.71 -0.46 0.97; Ga 0.20 -2.41 1.81; Ga 1.44 2.14 -1.56; O -0.80 -1.12 2.93; Ga 1.31 2.67 1.48; O -0.38 2.21 2.49; O 2.02 -1.99 1.91; Ga -0.40 0.62 3.37", "imaginary_wavenumber_cm⁻¹": 1260}, "end": {"hydrogen_is": "a hydroxyl", "hydrogen": [{"nearest_O_Å": 0.973, "next_O_Å": 2.33, "between_those_O_Å": 2.61, "nearest_O's_metals": "Ga at 1.98 Å (5 O), Ga at 2.03 Å (5 O), Ga at 2.09 Å (5 O)", "Bader_charge_e": 0.6}]}, "end_over_the_start_eV": {"r²SCAN": 0.27, "HSE06": 0.26, "DD-PBE0": 0.25, "HISS": 0.2, "HSE06, relaxed": 0.26}, "barrier_eV": {"r²SCAN": 0.8, "HSE06": 0.86, "DD-PBE0": 0.92, "HISS": 1.05, "HSE06, relaxed": 0.86}, "barrier's_range_across_methods": {"eV": 0.25, "percent_of_their_mean": 28}, "zero-point_change_eV": -0.14, "rates": {"100 °C": {"prefactor_THz": 1100.0, "log10_of_the_rate_per_second": {"r²SCAN": 4.2, "HSE06": 3.4, "DD-PBE0": 2.6, "HISS": 0.9, "HSE06, relaxed": 3.4}, "range_in_decades": 3.3, "H's_rate_over_D's": 7.5}, "250 °C": {"prefactor_THz": 180.0, "log10_of_the_rate_per_second": {"r²SCAN": 6.5, "HSE06": 6.0, "DD-PBE0": 5.3, "HISS": 4.1, "HSE06, relaxed": 5.9}, "range_in_decades": 2.4, "H's_rate_over_D's": 3.6}, "400 °C": {"prefactor_THz": 76.0, "log10_of_the_rate_per_second": {"r²SCAN": 7.9, "HSE06": 7.4, "DD-PBE0": 7.0, "HISS": 6.0, "HSE06, relaxed": 7.4}, "range_in_decades": 1.9, "H's_rate_over_D's": 2.7}}}, {"hop": "the proton moves to another O", "saddles_on_the_way": 1, "H_moves_Å": [1.61], "film's_change": {"furthest_move": "Ga by 1.06 Å", "move_over_0.5_Å": "1 Ga", "bonds_broken": "2 Ga–O", "bonds_made": "1 Ga–O"}, "saddle": {"its_unstable_mode_moves_most": "H", "hydrogen": [{"nearest_O_Å": 1.174, "next_O_Å": 1.3, "between_those_O_Å": 2.45, "nearest_O's_metals": "Ga at 1.80 Å (4 O), Ga at 2.04 Å (6 O)", "Bader_charge_e": 0.61}], "atoms_within_3.5_Å_of_the_moving_H_xyz": "H 0.00 0.00 0.00; O 0.06 1.02 0.58; O -0.32 -0.94 -0.84; Ga -1.71 1.23 0.33; Ga 0.37 -0.14 -2.37; Ga 0.33 -2.43 0.10; Ga 1.55 1.93 -0.47; O 2.20 0.15 -1.27; O 0.32 1.71 -2.03; O -0.57 -1.99 1.78; O 1.96 -1.81 0.83; O -2.69 -0.20 0.95; O -2.72 1.11 -1.20; O 2.37 2.25 1.23", "imaginary_wavenumber_cm⁻¹": 714}, "end": {"hydrogen_is": "a hydroxyl", "hydrogen": [{"nearest_O_Å": 0.986, "next_O_Å": 1.89, "between_those_O_Å": 2.84, "nearest_O's_metals": "Ga at 1.95 Å (5 O), Ga at 1.96 Å (5 O)", "Bader_charge_e": 0.6}]}, "end_over_the_start_eV": {"r²SCAN": 0.78, "HSE06": 0.76, "DD-PBE0": 0.75, "HISS": 0.71, "HSE06, relaxed": 0.76}, "barrier_eV": {"r²SCAN": 1.09, "HSE06": 1.06, "DD-PBE0": 1.06, "HISS": 1.03, "HSE06, relaxed": 1.06}, "barrier's_range_across_methods": {"eV": 0.05, "percent_of_their_mean": 5}, "zero-point_change_eV": -0.08, "rates": {"100 °C": {"prefactor_THz": 260.0, "log10_of_the_rate_per_second": {"r²SCAN": -0.3, "HSE06": 0.0, "DD-PBE0": 0.1, "HISS": 0.5, "HSE06, relaxed": 0.1}, "range_in_decades": 0.7, "H's_rate_over_D's": 3.7}, "250 °C": {"prefactor_THz": 110.0, "log10_of_the_rate_per_second": {"r²SCAN": 3.6, "HSE06": 3.8, "DD-PBE0": 3.8, "HISS": 4.1, "HSE06, relaxed": 3.8}, "range_in_decades": 0.5, "H's_rate_over_D's": 2.6}, "400 °C": {"prefactor_THz": 67.0, "log10_of_the_rate_per_second": {"r²SCAN": 5.7, "HSE06": 5.9, "DD-PBE0": 5.9, "HISS": 6.1, "HSE06, relaxed": 5.9}, "range_in_decades": 0.4, "H's_rate_over_D's": 2.2}}}]}, {"charge": "−1", "start": {"hydrogen_is": "H on metal", "hydrogen": [{"nearest_O_Å": 2.438, "its_metals": "Ga at 1.62 Å (4 O), Ga at 1.90 Å (5 O)", "Bader_charge_e": -0.45}]}, "search": "40 relaxations at neighbouring places, 18 NEBs and 23 saddles", "ionising": "It can give electrons to the conduction band, as it becomes a hydroxyl. In r²SCAN the lowest such way found has its top 1.87 eV over the start. That is only an upper bound, and has no rate, since the band lies well over its true edge at this k-point.", "hops": [{"hop": "H moves among the metals", "saddles_on_the_way": 2, "H_moves_Å": [3.1], "film's_change": {"furthest_move": "Ga by 0.99 Å", "move_over_0.5_Å": "1 Ga and 5 O", "bonds_broken": "3 Ga–O", "bonds_made": "5 Ga–O"}, "saddle": {"its_unstable_mode_moves_most": "H", "hydrogen": [{"nearest_O_Å": 2.201, "its_metals": "Ga at 1.60 Å (4 O), Ga at 2.19 Å (4 O)", "Bader_charge_e": -0.43}], "atoms_within_3.5_Å_of_the_moving_H_xyz": "H 0.00 0.00 0.00; Ga 1.55 0.32 0.24; Ga -0.94 1.26 1.52; O -1.26 1.78 -0.29; O 1.58 -1.65 -0.20; O 0.79 0.93 1.99; O -1.40 -0.87 -1.78; Ga -1.09 0.97 -2.09; O 1.83 1.94 -0.74; O -2.35 -1.44 1.11; Ga -2.66 -1.42 -0.67; Ga 1.14 -2.62 1.30; O 0.12 0.17 -3.29; Ga -0.03 -1.65 -2.91; O 3.16 0.04 1.15", "imaginary_wavenumber_cm⁻¹": 125}, "end": {"hydrogen_is": "H on metal", "hydrogen": [{"nearest_O_Å": 2.218, "its_metals": "Ga at 1.52 Å (3 O), Ga at 2.12 Å (4 O)", "Bader_charge_e": -0.39}]}, "end_over_the_start_eV": {"r²SCAN": -0.02, "HSE06": -0.04, "DD-PBE0": -0.07, "HISS": -0.11, "HSE06, relaxed": -0.04}, "barrier_eV": {"r²SCAN": 0.77, "HSE06": 0.7, "DD-PBE0": 0.66, "HISS": 0.6, "HSE06, relaxed": 0.7}, "barrier's_range_across_methods": {"eV": 0.17, "percent_of_their_mean": 25}, "zero-point_change_eV": 0.02, "rates": {"100 °C": {"prefactor_THz": 6.8, "log10_of_the_rate_per_second": {"r²SCAN": 2.4, "HSE06": 3.3, "DD-PBE0": 3.9, "HISS": 4.7, "HSE06, relaxed": 3.3}, "range_in_decades": 2.4, "H's_rate_over_D's": 1.0}, "250 °C": {"prefactor_THz": 8.6, "log10_of_the_rate_per_second": {"r²SCAN": 5.5, "HSE06": 6.2, "DD-PBE0": 6.5, "HISS": 7.2, "HSE06, relaxed": 6.2}, "range_in_decades": 1.7, "H's_rate_over_D's": 1.0}, "400 °C": {"prefactor_THz": 9.6, "log10_of_the_rate_per_second": {"r²SCAN": 7.2, "HSE06": 7.7, "DD-PBE0": 8.0, "HISS": 8.5, "HSE06, relaxed": 7.7}, "range_in_decades": 1.3, "H's_rate_over_D's": 1.0}}}, {"hop": "from H on metal to a hydroxyl", "saddles_on_the_way": 3, "H_moves_Å": [3.88], "film's_change": {"furthest_move": "O by 1.80 Å", "move_over_0.5_Å": "5 O and 1 Ga", "bonds_broken": "6 Ga–O", "bonds_made": "4 Ga–O"}, "saddle": {"its_unstable_mode_moves_most": "H", "hydrogen": [{"nearest_O_Å": 1.331, "next_O_Å": 2.73, "between_those_O_Å": 3.52, "nearest_O's_metals": "Ga at 1.83 Å (4 O), Ga at 1.94 Å (4 O)", "its_metals": "Ga at 1.73 Å (3 O)", "Bader_charge_e": 0.11}], "atoms_within_3.5_Å_of_the_moving_H_xyz": "H 0.00 0.00 0.00; O 0.01 1.31 0.22; Ga -0.07 -1.72 0.17; Ga -0.99 1.57 -1.29; O -1.09 -1.54 1.97; O 1.48 -2.12 1.15; O 2.18 -1.27 -1.38; Ga 1.64 2.34 0.42; Ga 1.88 0.37 -2.20; O -2.89 -0.40 -0.12; O 0.56 1.79 -2.31; O 2.79 1.46 -0.75; O -2.02 0.64 -2.52; Ga 2.98 -1.46 0.38; Ga -2.76 -0.85 1.68; O 1.78 1.80 2.21; Ga -2.73 -1.03 -1.92", "imaginary_wavenumber_cm⁻¹": 1079}, "end": {"hydrogen_is": "a hydroxyl", "hydrogen": [{"nearest_O_Å": 0.962, "next_O_Å": 2.29, "between_those_O_Å": 2.59, "nearest_O's_metals": "Ga at 1.99 Å (4 O), Ga at 2.00 Å (5 O)", "Bader_charge_e": 0.55}], "trapped_electrons": {"of_the_highest_filled_level": "Ga with 3 O has 28% (and gains 0.82 e), Ga with 4 O has 15% (and gains 0.38 e)", "closest_of_those_metals": "Ga–Ga at 2.81 Å, against 3.45 in the perfect film"}}, "end_over_the_start_eV": {"r²SCAN": 0.19, "HSE06": 0.18, "DD-PBE0": 0.25, "HISS": 0.41, "HSE06, relaxed": 0.18}, "barrier_eV": {"r²SCAN": 1.03, "HSE06": 1.02, "DD-PBE0": 1.03, "HISS": 1.01, "HSE06, relaxed": 1.01}, "barrier's_range_across_methods": {"eV": 0.02, "percent_of_their_mean": 2}, "zero-point_change_eV": -0.03, "rates": {"100 °C": {"prefactor_THz": 37.0, "log10_of_the_rate_per_second": {"r²SCAN": -0.3, "HSE06": -0.1, "DD-PBE0": -0.3, "HISS": -0.1, "HSE06, relaxed": -0.1}, "range_in_decades": 0.2, "H's_rate_over_D's": 3.2}, "250 °C": {"prefactor_THz": 19.0, "log10_of_the_rate_per_second": {"r²SCAN": 3.4, "HSE06": 3.5, "DD-PBE0": 3.4, "HISS": 3.5, "HSE06, relaxed": 3.5}, "range_in_decades": 0.2, "H's_rate_over_D's": 2.1}, "400 °C": {"prefactor_THz": 15.0, "log10_of_the_rate_per_second": {"r²SCAN": 5.5, "HSE06": 5.6, "DD-PBE0": 5.5, "HISS": 5.6, "HSE06, relaxed": 5.6}, "range_in_decades": 0.1, "H's_rate_over_D's": 1.8}}}]}], "note_on_the_runs": "A run of rough relaxations has up to four, with the time of all and the steps of the longest.", "run_times": ["rough r²SCAN relaxations of a search, in our DFT code, 16 runs (181 atoms): 82 to 591 s each on 8 vCPUs (AMD EPYC).", "rough r²SCAN bands, with their saddles and descents, in our DFT code, 50 runs (181 atoms): 193 to 2,862 s each on 8 vCPUs (AMD EPYC).", "r²SCAN saddle search and single point, in our DFT code, 6 runs (181 atoms): 290 to 500 s each on 8 vCPUs (AMD EPYC).", "single points in HSE06, DD-PBE0, HISS, with the search for lower states, in our DFT code, 10 runs (181 atoms): 41 to 73 s each on one H200.", "HSE06 saddle search and single point, in our DFT code, 5 runs (181 atoms): 24 to 35 s each on one H200.", "r²SCAN relaxation and single point, in our DFT code, 5 runs (181 atoms): 201 to 327 s each on 8 vCPUs (AMD EPYC).", "HSE06 relaxation and single point, in our DFT code, 5 runs (181 atoms): 22 to 30 s each on one H200.", "the whole cell's rough r²SCAN force constants, by finite differences, in our DFT code, 7 runs (181 atoms): 172 to 225 s each on one H200."]}